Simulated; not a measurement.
{"formula": "ZnSc6Se5", "space_group": "C2/m", "property": "plasma frequency and Fermi velocity", "method": {"name": "r²SCAN", "program": "The DFT code and BoltzTraP2 26.3.1", "known_error": "In our tests on 28 metals, its plasma frequencies missed the measured ones by 13% in the median and were mostly too high, most of all in the magnets Fe and FeSn, at 1.7 and 2.6 times the measured."}, "notes": ["BoltzTraP2 interpolated the bands from 1828 irreducible k-points. The sums over the Fermi surface are at 300 K, without spin–orbit coupling. The plasma frequency is Drude's, unscreened. All electrons are taken to have one mean free path λ, which isn't calculated. Correlations that make electrons heavier are left out."], "values": {"plasma_frequency_eV": 3.34, "rms_fermi_velocity_1e5_m_per_s": 4.91, "resistivity_times_mean_free_path_1e-16_ohm_m2": 22.0, "lowest_plasma_frequency_eV": 3.18, "highest_plasma_frequency_eV": 3.42, "resistivity_times_mean_free_path_along_best_axis_1e-16_ohm_m2": 20.7, "resistivity_times_mean_free_path_along_worst_axis_1e-16_ohm_m2": 24.8}, "structure": {"cell": {"a": 6.699, "b": 11.595, "c": 6.707, "beta": 109.48}, "sites": [["Zn", "2a", 0, 0, 0], ["Sc", "4i", 0.2396, 0, 0.7582], ["Sc", "8j", 0.2403, 0.1603, 0.2411], ["Se", "2d", 0, 0.5, 0.5], ["Se", "4g", 0, 0.3341, 0], ["Se", "4h", 0, 0.1708, 0.5]], "relaxed_in": "r²SCAN", "starting_structure": "a calculated one from the Alexandria database"}, "ground_state": {"method": "r²SCAN", "program": "dft", "energy_above_hull_meV_per_atom": 12, "magnetic_order": "none"}, "notes_on_the_results": {"notes": ["The plasma frequency is 3.18 eV at 14° from [101] and 3.42 across that direction, with a root mean square of 3.34. On their own k-mesh, these sums have 0.36 states per eV and atom at the Fermi level.", "The resistivity times λ is 20.7 × 10⁻¹⁶ Ω m² along b, 20.9 at 12° from [10−1] and 24.8 at 12° from [101], with a harmonic mean of 22.0."]}, "run_times": {"this_property": ["r²SCAN single point with band energies, 7 runs (12 atoms, 192 k-points): from 16 s (bands at 86 k-points) to 78 s (bands at 1,828 k-points) on 16 vCPUs (AMD EPYC), summing to 3.9 min.", "BoltzTraP2, band interpolation and Boltzmann transport, 4 runs (12 atoms): from 3 s (6 bands, 86 irreducible k-points) to 13 s (7 bands, 1,828 irreducible k-points) on 4 vCPUs (AMD EPYC), summing to 23 s.", "Together these used 63 vCPU-minutes."]}}